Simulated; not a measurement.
{"formula": "CsBi4Te6", "space_group": "C2/m", "property": "relaxed structure and ground state", "method": {"name": "r²SCAN+rVV10", "program": "dft", "spin_orbit_shift_from": {"band gap": "r²SCAN+rVV10+SOC", "formation energy": "r²SCAN+rVV10+SOC"}, "in_general": "The crystal is relaxed with density functional theory in a plane-wave PAW code, using r²SCAN+rVV10, with spin. That is r²SCAN, a meta-GGA functional, with the nonlocal rVV10 term for dispersion forces. DFT starts from a learned potential's guess (PET-MAD or PET-OMat) where that lies near the starting structure, and from the starting structure too where the guess goes far. A few collinear magnetic orders are tried wherever a moment survives, and the relaxation keeps the starting symmetry unless such an order lowers it. All this is at 0 K, for perfectly ordered crystals, without zero-point energy, spin–orbit coupling or a Hubbard U."}, "values": {"volume_Å3_per_atom": 37.05, "density_g_per_cm3": 7.07, "formation_energy_eV_per_atom": -0.438, "cohesive_energy_eV_per_atom": 2.8, "band_gap_eV": 0.54, "least_direct_gap_eV": 0.56, "formation_energy_with_spin_orbit_eV_per_atom": -0.378, "band_gap_with_spin_orbit_eV": 0.0, "magnetic_order": "none"}, "structure": {"cell": {"a": 52.026, "b": 4.397, "c": 14.53, "beta": 101.23}, "sites": [["Cs", "4i", 0.0542, 0, 0.0111], ["Cs", "4i", 0.3129, 0, 0.9845], ["Bi", "4i", 0.0149, 0, 0.2931], ["Bi", "4i", 0.0404, 0, 0.6387], ["Bi", "4i", 0.1359, 0, 0.2515], ["Bi", "4i", 0.1634, 0, 0.5912], ["Bi", "4i", 0.2646, 0, 0.2431], ["Bi", "4i", 0.2873, 0, 0.5894], ["Bi", "4i", 0.3848, 0, 0.223], ["Bi", "4i", 0.4105, 0, 0.5605], ["Te", "4i", 0.0808, 0, 0.2882], ["Te", "4i", 0.1055, 0, 0.6006], ["Te", "4i", 0.1244, 0, 0.9186], ["Te", "4i", 0.2027, 0, 0.2576], ["Te", "4i", 0.2251, 0, 0.575], ["Te", "4i", 0.2393, 0, 0.8976], ["Te", "4i", 0.3242, 0, 0.2592], ["Te", "4i", 0.346, 0, 0.5721], ["Te", "4i", 0.3775, 0, 0.8881], ["Te", "4i", 0.4418, 0, 0.2182], ["Te", "4i", 0.4665, 0, 0.5345], ["Te", "4i", 0.4922, 0, 0.8523]], "relaxed_in": "r²SCAN+rVV10", "starting_structure": "a measured one from the Crystallography Open Database", "before_relaxation": {"space_group": "C2/m", "cell": {"a": 51.68, "b": 4.385, "c": 14.458, "beta": 101.48}, "sites": [["Cs", "4i", 0.0544, 0, 0.0091], ["Cs", "4i", 0.313, 0, 0.984], ["Bi", "4i", 0.015, 0, 0.2875], ["Bi", "4i", 0.0395, 0, 0.636], ["Bi", "4i", 0.1362, 0, 0.2502], ["Bi", "4i", 0.1627, 0, 0.5917], ["Bi", "4i", 0.2647, 0, 0.2411], ["Bi", "4i", 0.2876, 0, 0.5888], ["Bi", "4i", 0.3856, 0, 0.2222], ["Bi", "4i", 0.4115, 0, 0.5632], ["Te", "4i", 0.0799, 0, 0.2845], ["Te", "4i", 0.1043, 0, 0.6001], ["Te", "4i", 0.1235, 0, 0.921], ["Te", "4i", 0.202, 0, 0.2563], ["Te", "4i", 0.2249, 0, 0.5766], ["Te", "4i", 0.2396, 0, 0.9015], ["Te", "4i", 0.3245, 0, 0.2572], ["Te", "4i", 0.3467, 0, 0.5726], ["Te", "4i", 0.3772, 0, 0.891], ["Te", "4i", 0.4426, 0, 0.2194], ["Te", "4i", 0.4678, 0, 0.5388], ["Te", "4i", 0.4924, 0, 0.8594]]}}, "measured": ["Measured at an unlisted temperature: a = 51.680 Å, b = 4.385 Å, c = 14.458 Å and β = 101.48° (Lin et al., Dalton Transactions, 2016; COD 7039715). The relaxed volume is 1.5% larger. In the measured cell, the relaxed fractional coordinates put every atom within 0.11 Å of its measured place."], "notes_on_the_results": {"notes": ["Relaxed CsBi₄Te₆: space group C2/m, 44 atoms in the primitive cell, 37.05 Å³ per atom, 7.07 g/cm³", "Neighbours: Cs1 has 10 Te at 3.99 to 4.20 Å. Cs2 has 9 Te at 3.79 to 4.11 Å. Bi1 and Bi2 have 5 Te at 3.02 to 3.54 Å and 1 Bi at 3.22 Å. Bi3 and Bi5 have 6 Te at 2.98 to 3.46 Å. Bi4, Bi6, Bi7 and Bi8 have 6 Te at 2.98 to 3.39 Å. Te1 has 4 Bi (1 at 3.02, 2 at 3.08 and 1 at 3.44 Å) and 1 Cs at 3.99 Å. Te2, Te5 and Te8 have 6 Bi at 3.04 to 3.54 Å. Te3, Te6 and Te9 have 2 Bi at 2.98 to 2.99 Å (95° apart) and 3 Cs at 3.79 to 4.19 Å. Te4 has 4 Bi (2 at 3.10, 1 at 3.27 and 1 at 3.46 Å) and 2 Cs at 4.09 Å. Te7 has 4 Bi (1 at 3.06, 2 at 3.07 and 1 at 3.30 Å) and 1 Cs at 3.92 Å. Te10 has 3 Bi (1 at 2.98 and 2 at 3.04 Å) and 2 Cs at 4.03 Å. Te11 has 5 Bi (1 at 3.01, 2 at 3.31 and 2 at 3.33 Å). Te12 has 2 Bi at 3.02 Å (93° apart) and 4 Cs (2 at 4.06 and 2 at 4.20 Å).", "DFT ends in this structure both from the starting structure and from a learned potential's guess.", "Formation energy: −0.438 eV per atom, from bcc Cs (space group Im-3m), rhombohedral Bi (space group R-3m) and trigonal Te (space group P3_121).", "Magnetism: no moments survive from a start with parallel spins.", "Band gap (r²SCAN+rVV10): 0.54 eV, indirect, from Γ to a point near k = (0.45, 0, −0.16). At their nearest, the two edges' k-points lie 0.08 Å⁻¹ apart. The least direct gap is 0.56 eV, at a point near k = (0.52, 0, −0.04). Here k is in the reciprocal axes of the conventional cell.", "Band gap in r²SCAN+rVV10, with spin–orbit coupling: none, or at most 0.05 eV. Without it the gap is 0.54 eV.", "In r²SCAN+rVV10 the coupling raises the formation energy by 0.060 eV per atom, to −0.378."]}, "run_times": {"this_calculation": ["The learned potential PET-MAD, first guess at the structure, which DFT may not use (44 atoms): 12 s on 4 vCPUs (AMD EPYC).", "r²SCAN+rVV10 single point, 3 runs (44 atoms): from 24 s (20 k-points) to 45 s (20 k-points, spin-polarised) on 16 vCPUs (AMD EPYC), summing to 1.9 min.", "r²SCAN+rVV10 relaxation, 3 runs (44 atoms): from 40 s (40 k-points, 2 steps) to 3.8 min (40 k-points, 9 steps) on 16 vCPUs, summing to 7.2 min.", "r²SCAN+rVV10 single point with band energies, 4 runs (44 atoms, 40 k-points): from 51 s (bands at 20 k-points) to 1.9 min (bands at 30 k-points) on 16 vCPUs, summing to 5.5 min.", "r²SCAN+rVV10+SOC single point with band energies (44 atoms, 20 k-points, bands at 12 k-points): 2.4 min on 16 vCPUs (AMD EPYC).", "Together these used 4.5 vCPU-hours."]}}